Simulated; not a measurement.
{"defect": "interstitial O", "place": "1.9 Å into the amorphous Hf₀.₅Zr₀.₅O₂ from interface 3, the second interface of SiO₂ with Hf₀.₅Zr₀.₅O₂", "stack": "Hf₀.₅Zr₀.₅O₂/SiO₂ on Si(001)", "series": ["interstitial O in a stack of Hf₀.₅Zr₀.₅O₂/SiO₂ on Si(001), by its depth at interface 3, the second interface of SiO₂ with Hf₀.₅Zr₀.₅O₂"], "model": "The clean cell has 289 atoms and is 10.9 × 10.9 Å in the plane. It repeats 16 Å of Si, 6 Å of amorphous SiO₂, 10 Å of amorphous Hf₀.₅Zr₀.₅O₂ and 6 Å of amorphous SiO₂, with no vacuum. The cell is a periodic stack of 16 Å of Si(001), at its own r²SCAN lattice in the plane, and 10 Å of amorphous Hf₀.₅Zr₀.₅O₂, of about 7.5 g/cm³, with 6 Å of amorphous SiO₂ between them on each side. The channel's two faces have 24 Si–O and 4 Si–H bonds, and 2 Si–Si between their own atoms. The film has just enough oxygen to close every shell. The learned potentials NEP89 and PET-MAD melted the film and cooled it over about 160 ps, with restraints that kept the faces' chosen bonds, the layers and a small dipole, and kept it from crystallising. It was chosen from several such quenches for a clean gap and a weak field in the channel, in r²SCAN, as HfO₂/SiO₂ on Si(001), whose elements were then changed. r²SCAN made and undid 12 defects in it, to let it settle, and relaxed its atoms and its period. A real interface has many local structures, and this is only one model.", "method": "Plane-wave PAW DFT in our DFT code, with waves that fade out about a cutoff of 510 eV and end at 561, the one k-point (¼, ¼, ¼) and 0.01 eV of Gaussian smearing. The meta-GGA r²SCAN and the screened hybrid HSE06 each relaxed all the atoms, at a fixed lattice. The learned potential PET-MAD, which knows no charge, relaxed 116 starts near this site and proposed 31 forms. Rough neutral single points, and then the relaxed states' orbitals, suggested which charges could be stable with the Fermi level between about -1.6 and 2.7 eV on HSE06's scale below. No charge past ±4 was tried, nor past ±2 in a cell that differs from the clean one only by an O atom or an added H. r²SCAN relaxed the likeliest forms, and some that were built by rule, with the charge 0, −1 or −2. In each charge that it held, it also relaxed any new form among the lowest two that another learned potential found from those forms and 32 or more distortions. That search had two rounds, whose starts and forms are counted together, repeats included. The second had more and other distortions, and handed up to twice as many forms to r²SCAN. HSE06 relaxed the lowest of them and further starts, with the charge 0, −1 or −2. Each charge's lowest state was then solved again, in every functional, with a free spin and a search for lower electronic states. A charge counts only if it stays at the defect. Its periodic images are removed by this study's own solution of Komsa and Pasquarello's model, with a Gaussian charge and a fitted dipole between layers of calculated permittivity, lined up at the far atoms. As a check, HSE06 relaxed each state again in a cell of twice the area, without that search. A layer's band edges are calculated apart, in the same functional on a k-mesh, and lined up by the potential at its inner atoms. They are the bulk material's, and lack a thin layer's confinement, though a monolayer's are those of the lone sheet. A crystal's have r²SCAN's shift from spin–orbit coupling, which nothing else has, and a glass's lie in the tails of its bands. No energy has vibrations or temperature.", "known_errors": "Against 10 measured levels of dangling bonds at Si and SiC under SiO₂, HSE06 was 0.58 eV off on average (28% of the gap). That failed our check, as it did no better between like cases than predicting no change. On Si its +1/0 levels were on average 0.31 eV too low (28%), and its 0/−1 levels 0.13 eV too high (12%). On SiC those of a C adatom over a second-layer C, which may not be the measured centre, were 2.01 eV too high (62%). Against 46 measured levels of main-group defects in bulk crystals, placed in the middle of such stacks' channels, HSE06 gave a value for 43, and was 0.13 eV off on average (7% of the gap). That missed our marks, but beat predicting no change between like cases. Against 24 measured levels of transition metals placed likewise, HSE06 was 0.18 eV off on average (13% of the gap). That passed our check. Against 9 measured levels in insulators, which are less surely assigned, HSE06 gave a value for 7, and was 0.54 eV off on average (8% of the insulator's calculated gap), mostly too low. That missed our marks, but beat predicting no change between like cases. Against 36 measured valence offsets at insulators, HSE06 was 0.73 eV off on average (36% of their size), mostly too low. That missed our marks, but beat predicting no change between like cases. HSE06's isotropic hyperfine couplings were a median of 22% from 9 measured ones. That missed our marks, but beat predicting no change between like cases. This stack's HSE06 barrier for holes from Si into amorphous SiO₂, as a mean over its interfaces, is 0.60 eV (13%) under the median of 4 laboratories' measurements. This stack's HSE06 barrier for electrons from the valence edge of Si into amorphous SiO₂, as a mean over its interfaces, is 0.63 eV (15%) under the median of 2 laboratories' measurements. A 4×4 k-mesh moved r²SCAN's formation energies of seven defects by up to 0.03 eV (about 1%) in a stack on Si that is 12 Å wide, and a Si vacancy's by 0.18 eV (about 5%) in one of 11 Å. The search for forms had one round unless the method says two, and it can miss a lower one, above all in a glass. After one round, a harder search put some charge over 0.1 eV lower in r²SCAN in 18 of 70 random defects, by 0.55 eV on average (19% of those formation energies) and up to 1.3. After two, a third round did so in 8 of 50 others, by 0.47 eV on average (23% of those formation energies) and up to 1.0. A state with fewer than two unpaired electrons had our DFT code's light search for lower electronic states, and its standard one lowered none of 180 such states. In 139 defects, VASP's r²SCAN levels on the same structures differed by 0.02 eV on average (0.8% of the first layer's HSE06 gap).", "notes": ["In HSE06 these atoms have left their sites in the clean stack, by up to 1.6 Å: in charge −2, O137. The energies and levels of such a charge include that rearrangement.", "In charge −2 the atoms ended in different forms in HSE06 and r²SCAN, so part of their difference is one of structure.", "In HSE06's charge −2 the stack has rebonded well beyond the defect, and an atom over 5 Å away has moved by over 1 Å. Its energy and levels include that rearrangement.", "In HSE06's charge −2 the added atom has displaced one of the stack's own, which leaves O137 as the interstitial. ", "A cell of twice the area moves HSE06's energy of charge 0 by -0.21 eV and −2 by -0.24 eV, so the values aren't converged to better than that.", "The defect may have further levels in its own layer's wider gap, since a charge whose orbital lies in the bands of Si can't be kept on it here.", "In charge −2 it lies 3.7 Å into the amorphous Hf₀.₅Zr₀.₅O₂ from interface 3, the second interface of SiO₂ with Hf₀.₅Zr₀.₅O₂.", "At a level outside the gap of Si, one of the two charges would in time give its carrier to those bands. It stays at the defect here, since this thin cell's gap is wider or its own atoms hold it."], "conventions": "Edges, levels and orbitals count from each functional's own valence edge of Si, where that layer comes nearest to the defect. A formation energy has the Fermi level there, and exchanges atoms with O₂ molecules. Atoms keep their numbers in the clean stack. The near atoms' places count from the defect's centre, with z across the layers. Each is at its periodic image nearest that, so a bond may cross the cell's edge. An IAO charge is an atom's charge in our DFT code's intrinsic atomic orbitals. A distortion includes any shift of whole layers against each other, which so small a cell can exaggerate.", "band_edges_eV": {"HSE06": {"Si": {"valence": 0.0, "conduction": 1.13}, "amorphous Hf₀.₅Zr₀.₅O₂": {"valence": -3.26, "conduction": 2.05}, "amorphous SiO₂": {"valence": -3.86, "conduction": 3.61}}, "HISS": {"Si": {"valence": 0.0, "conduction": 1.41}, "amorphous Hf₀.₅Zr₀.₅O₂": {"valence": -3.68, "conduction": 2.43}, "amorphous SiO₂": {"valence": -4.38, "conduction": 4.16}}, "TASK": {"Si": {"valence": 0.0, "conduction": 1.0}, "amorphous Hf₀.₅Zr₀.₅O₂": {"valence": -3.02, "conduction": 1.98}, "amorphous SiO₂": {"valence": -3.63, "conduction": 4.87}}, "r²SCAN": {"Si": {"valence": 0.0, "conduction": 0.76}, "amorphous Hf₀.₅Zr₀.₅O₂": {"valence": -2.77, "conduction": 1.45}, "amorphous SiO₂": {"valence": -3.28, "conduction": 3.09}}, "G₀W₀ from HSE06, in the bulk crystal, on HSE06's scale, with no like correction to the defect's levels": {"known_error": "G₀W₀'s edges aren't shown to be better than the hybrids'. It has no vertex terms or vibrations, its gap of Si is 1.41 eV, or 26% over the 1.12 measured at room temperature, and a start from r²SCAN made seven crystals' gaps 6 to 15% narrower.", "Si": {"valence": -0.55, "conduction": 0.86}}}, "lowest held charges as the Fermi level rises through the gap of Si": {"HSE06": ["−2"], "HISS": ["−2"], "TASK": ["−2"], "r²SCAN": ["−2"]}, "charge_transition_levels": [{"charges": "0/−2", "eV": {"HSE06": -1.62, "HISS": -1.53}, "against Si": {"under the valence edge": ["HSE06", "HISS", "TASK", "r²SCAN"]}, "in_HSE06": {"both_charges_can_be_the_lowest": true, "mass_weighted_distortion_angstrom_root_u": 18.6, "note": "The two charges differ in their bonds, so the distortion and any relaxation energy include that rebonding, which may have a barrier.", "note_on_the_distortion": "Its largest move is O263's, about 5 Å from the defect, and may be a rearrangement of the stack's own. The atoms within 5 Å of the defect give 10.7 Å√u.", "from the edges of Si, eV": {"over_valence": -1.62, "under_conduction": 2.75}, "from the edges of amorphous Hf₀.₅Zr₀.₅O₂, eV": {"over_valence": 1.64, "under_conduction": 3.67}, "from the edges of amorphous SiO₂, eV": {"over_valence": 2.24, "under_conduction": 5.23}, "eV in a cell of twice the area": -1.64}}], "charge_states": [{"charge": "0", "formation_energy_eV": {"HSE06": 0.76, "HISS": 0.73, "r²SCAN": 0.61}, "in_HSE06": {"net_spin_moment_mu_B": 0, "atoms": [{"atom": "O290", "bonds_angstrom": {"O137": 1.453, "Hf126": 2.12, "Zr148": 2.267}, "bond_angles_degrees": [74.9, 91.9, 102.1], "iao_charge": -0.4}], "new_bonds_angstrom": {"Hf126–O290": 2.12, "O137–Zr174": 2.61, "O137–O290": 1.45, "Zr148–O290": 2.27}, "largest_move_of_a_host_atom_angstrom": {"within 5 Å": 0.59, "beyond": 0.12}, "included_correction_for_periodic_images_eV": 0.0, "near_atoms_angstrom": {"O290": [0.0, 0.0, 0.0], "O137": [-0.31, -0.76, -1.2], "Hf126": [-2.04, -0.54, 0.2], "Zr148": [-0.14, -1.12], "O188": [-2.02, 1.46, -0.51], "O219": [-1.19, -2.43, 0.54], "O159": [0.06, 2.59, 0.94], "O172": [1.48, 1.13, -2.16], "O134": [1.78, -0.99, 2.07], "Hf204": [0.16, -2.87, -0.93], "O267": [-1.45, 1.08, 2.57], "O240": [1.74, -2.74, 0.13], "O279": [-1.07, 0.89, -3.01], "O210": [2.01, 1.67, 2.33], "O227": [-3.04, -1.17, -1.38], "Si181": [-0.93, 2.59, 2.23], "O187": [-2.49, -1.09, 2.32]}}, "change of HSE06's formation energy in a cell of twice the area, eV": -0.21, "higher_forms_without_the_electronic_search": {"HSE06": [{"eV_higher": 0.12, "net_spin_moment_mu_B": 0, "new_bonds_angstrom": {"O121–Hf239": 2.73, "Hf126–O207": 2.24, "Hf126–O290": 2.06, "O137–Zr174": 2.11, "O137–Zr283": 2.15, "Hf204–O290": 2.21, "O219–O290": 1.47}, "broken_bonds_angstrom": {"Hf126–O137": 3.39, "O137–Zr148": 3.07, "Zr174–O279": 3.21, "Hf239–O273": 3.07}}], "r²SCAN": [{"eV_higher": 0.17, "net_spin_moment_mu_B": 0, "new_bonds_angstrom": {"O121–Hf239": 2.79, "Hf126–O207": 2.24, "Hf126–O290": 2.06, "O137–Zr174": 2.13, "O137–Zr283": 2.16, "Hf204–O290": 2.22, "O219–O290": 1.5}, "broken_bonds_angstrom": {"Hf126–O137": 3.37, "O137–Zr148": 3.01, "Zr174–O279": 3.21, "Hf239–O273": 3.01}}, {"eV_higher": 0.58, "net_spin_moment_mu_B": 0, "new_bonds_angstrom": {"Hf126–O290": 2.2, "O219–O290": 1.5, "Hf266–O290": 2.24}}, {"eV_higher": 0.99, "net_spin_moment_mu_B": 0, "new_bonds_angstrom": {"O159–O290": 1.48, "Si181–O290": 1.7, "Zr250–O290": 2.22}, "broken_bonds_angstrom": {"O159–Si181": 2.69}}, {"eV_higher": 1.03, "net_spin_moment_mu_B": 0, "new_bonds_angstrom": {"Hf126–O207": 2.42, "Hf126–O290": 2.08, "O137–Zr283": 2.14, "Zr148–O290": 2.18, "O188–O290": 1.47}, "broken_bonds_angstrom": {"O137–Zr148": 3.7}}, {"eV_higher": 1.08, "net_spin_moment_mu_B": 0, "new_bonds_angstrom": {"O210–O290": 1.47, "Si211–O290": 1.7, "Zr250–O290": 2.12}, "broken_bonds_angstrom": {"O210–Si211": 2.69}}, {"eV_higher": 1.48, "net_spin_moment_mu_B": 0, "new_bonds_angstrom": {"O159–O290": 1.43, "Si181–O290": 1.66}, "broken_bonds_angstrom": {"O159–Si181": 2.48}}, {"eV_higher": 1.52, "net_spin_moment_mu_B": 0, "new_bonds_angstrom": {"Si181–O290": 1.82, "O210–O290": 1.48}}, {"eV_higher": 1.68, "net_spin_moment_mu_B": 0, "new_bonds_angstrom": {"Zr148–O290": 2.28, "O159–Hf202": 2.78, "O159–O290": 1.54, "O165–Zr274": 2.34, "Si181–O290": 1.87, "Zr250–O290": 2.22}, "broken_bonds_angstrom": {"Zr136–O165": 2.86, "O159–Zr250": 2.97}}]}}, {"charge": "−2", "formation_energy_eV": {"HSE06": -2.48, "HISS": -2.34}, "in_HSE06": {"net_spin_moment_mu_B": 0, "atoms": [{"atom": "O290", "bonds_angstrom": {"Hf126": 1.955, "Zr148": 1.962}, "bond_angles_degrees": [107.4], "iao_charge": -0.72}, {"atom": "Hf126", "bonds_angstrom": {"O290": 1.955, "O227": 2.008, "O219": 2.07, "O188": 2.167, "O137": 2.241, "O187": 2.263}, "iao_charge": 1.53, "iao_charge_in_the_clean_stack": 1.54}, {"atom": "O133", "bonds_angstrom": {"Si224": 1.621, "Zr206": 2.23, "Hf202": 2.376}, "bond_angles_degrees": [94.5, 124.9, 140.6], "iao_charge": -0.9, "iao_charge_in_the_clean_stack": -0.89}, {"atom": "O137", "bonds_angstrom": {"Hf204": 2.06, "Hf126": 2.241, "Zr283": 2.271, "Zr174": 2.404}, "bond_angles_degrees": [94.1, 95.6, 96.1, 97.9, 129.3, 151.9], "iao_charge": -0.81, "iao_charge_in_the_clean_stack": -0.81}, {"atom": "Zr148", "bonds_angstrom": {"O290": 1.962, "O188": 2.088, "O279": 2.151, "O165": 2.199, "O159": 2.205, "O172": 2.208, "O146": 2.213}, "iao_charge": 1.54, "iao_charge_in_the_clean_stack": 1.63}, {"atom": "O173", "bonds_angstrom": {"Si135": 1.619, "Hf140": 1.977}, "bond_angles_degrees": [143.9], "iao_charge": -0.87, "iao_charge_in_the_clean_stack": -0.85}, {"atom": "Zr208", "bonds_angstrom": {"O273": 2.079, "O128": 2.08, "O256": 2.091, "O286": 2.169, "O125": 2.199, "O215": 2.237, "O200": 2.758, "O277": 2.764}, "iao_charge": 1.62, "iao_charge_in_the_clean_stack": 1.59}, {"atom": "Zr174", "bonds_angstrom": {"O125": 1.969, "O172": 1.999, "O193": 2.04, "O270": 2.166, "O279": 2.309, "O137": 2.404}, "iao_charge": 1.63, "iao_charge_in_the_clean_stack": 1.64}], "new_bonds_angstrom": {"O121–Hf239": 2.44, "Hf126–O290": 1.95, "O137–Zr174": 2.4, "O137–Zr283": 2.27, "O142–Zr144": 2.67, "Zr148–O290": 1.96, "O165–Zr274": 2.29, "Zr208–O215": 2.24}, "broken_bonds_angstrom": {"Hf126–O133": 2.97, "O137–Zr148": 3.45, "O173–Zr208": 2.98, "Zr174–O263": 3.93, "O215–Zr274": 3.45, "Hf239–O273": 3.25}, "largest_move_of_a_host_atom_angstrom": {"within 5 Å": 1.59, "beyond": 1.27}, "localised_orbitals": [{"eV": -3.05, "spin": "both", "filling": 1.0, "share_on_the_near_atoms": 0.4, "largest_shares": {"O290": 0.22, "O137": 0.08, "O215": 0.07, "O273": 0.07}}], "included_correction_for_periodic_images_eV": -0.6, "near_atoms_angstrom": {"O290": [0.05, 0.12, -0.02], "Hf126": [-1.77, -0.61, 0.09], "Zr148": [-0.06, 1.83, -0.97], "O137": [-0.95, -1.39, -1.85], "O188": [-2.04, 1.48, -0.42], "O134": [1.72, -0.93, 2.05], "O172": [1.62, 0.96, -2.12], "O219": [-1.18, -2.53, 0.57], "O159": [0.01, 2.77, 1.02], "O279": [-0.83, 0.92, -2.77], "Hf204": [0.06, -2.98, -1.02], "O240": [1.62, -2.71, 0.1], "O267": [-1.48, 1.17, 2.65], "Zr174": [0.89, -0.57, -3.17], "O187": [-2.46, -1.0, 2.21], "O210": [1.94, 1.73, 2.39], "O227": [-3.32, -1.01, -1.12], "Si181": [-0.98, 2.67, 2.28], "O146": [1.51, 3.39, -0.91], "O193": [1.02, -2.56, -2.74], "Si224": [-2.98, 0.5, 2.61], "Zr283": [-2.64, -0.51, -3.1], "O165": [-0.89, 3.48, -2.15], "O133": [-3.92, 0.99, 1.38], "Hf202": [-3.45, 2.84, -0.03], "O270": [2.89, -1.23, -3.69], "O125": [0.47, -0.31, -5.07], "Zr206": [5.08, 0.44, 0.33], "O128": [-2.06, -2.02, -4.35], "O273": [-2.03, 0.47, -4.83], "Zr208": [-1.34, -1.06, -6.05], "O277": [0.34, -3.25, -6.17], "O215": [-1.21, 0.84, -7.22], "O286": [0.31, -1.0, -7.45], "O200": [-2.27, -3.65, -6.31], "O256": [-3.21, -0.82, -6.96], "Si135": [-2.6, -3.61, -7.94], "O173": [-1.59, -2.55, -8.62], "Hf140": [0.32, -2.17, -8.98]}}, "change of HSE06's formation energy in a cell of twice the area, eV": -0.24, "higher_forms_without_the_electronic_search": {"r²SCAN": [{"eV_higher": 1.03, "net_spin_moment_mu_B": 0, "new_bonds_angstrom": {"Hf126–O290": 2.03, "O137–Zr174": 2.48, "O137–Zr283": 2.53, "Zr148–O290": 2.18, "Si181–O290": 1.84, "O188–Zr283": 2.56}}, {"eV_higher": 1.78, "net_spin_moment_mu_B": 0, "new_bonds_angstrom": {"O137–Zr174": 2.79, "Zr148–O290": 1.86, "Zr250–O290": 2.12}}]}}], "to_add_to_HSE06's_formation_energies_eV": {"with O from amorphous SiO₂ that is in equilibrium with the element Si": 4.29}, "charges_tried_and_not_held": {"HSE06": {"−1": "a hole lay in the stack's own filled states, wholly or in part"}, "r²SCAN": {"−1": "a hole lay in the stack's own filled states, wholly or in part"}}, "agreement_of_the_functionals": {"formation_energies_of_one_sign": "2 of 2"}, "run_times": ["r²SCAN relaxation in our DFT code (289 atoms): 153 s on 16 vCPUs (AMD EPYC).", "search of the defect's forms with the learned potential PET-MAD, 2 runs (290 atoms): 722 to 997 s each on 16 vCPUs (AMD EPYC).", "r²SCAN single point with a search for lower states in our DFT code (289 atoms): 189 s on 32 vCPUs (AMD EPYC).", "r²SCAN rough single points on the proposed forms in our DFT code, 8 runs (290 atoms): 159 to 289 s each on 16 vCPUs (AMD EPYC 9755, Intel Xeon 6975P-C).", "r²SCAN relaxation in our DFT code, 19 runs (289 to 290 atoms): 15 to 41 s each on one H100.", "relaxations with a learned potential, and not DFT, 4 runs (290 atoms): 10 to 18 s each on one shared H100.", "r²SCAN single point with a search for lower states in our DFT code, 2 runs (290 atoms): 19 s each on one H100.", "HSE06 relaxation in our DFT code (289 atoms): 484 s on 32 vCPUs (AMD EPYC).", "HSE06 single point with a search for lower states in our DFT code (289 atoms): 1,316 s on 32 vCPUs (AMD EPYC).", "HSE06 relaxation in our DFT code, 6 runs (290 to 579 atoms): 25 to 108 s each on one H100.", "HSE06 single point with a search for lower states in our DFT code, 2 runs (290 atoms): 68 to 81 s each on one H100.", "HISS single point with a search for lower states in our DFT code, 2 runs (290 atoms): 87 to 95 s each on one H100.", "HISS single point with a search for lower states in our DFT code (289 atoms): 1,552 s on 32 vCPUs (AMD EPYC).", "TASK single point with a search for lower states in our DFT code, 2 runs (290 atoms): 22 to 27 s each on one H100.", "TASK single point with a search for lower states in our DFT code (289 atoms): 173 s on 32 vCPUs (AMD EPYC).", "HSE06 relaxation in our DFT code (578 atoms): 70 s on one H200."]}